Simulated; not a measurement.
{"property": "capture of carriers at a defect's level", "host": "β-Ga₂O₃", "formula": "Ga2O3", "space_group": "C2/m", "defect": "S on a site of O next to an interstitial O", "symbol": "S_O–O_i", "level": "(+1/0)", "lies_on": "site 1 of O's 3 kinds (3 Ga at a mean 1.91 Å in the crystal)", "method": "Every value is calculated by DFT, and not measured, in our plane-wave PAW DFT code. Each is under its method's name: the screened hybrid HSE06; DD-r²SCAN, which is r²SCAN with a share of 1/ε∞ = 0.265 of unscreened exact exchange; the middle-range hybrid HISS; or plain r²SCAN, whose gap is too narrow. The cell has 170 sites, on r²SCAN's lattice, with one mean-value k-point and smooth cutoffs centred on 510 eV (HSE06 and HISS) and 540 eV (DD-r²SCAN and r²SCAN). Each charge's start came from a search of many sites, shapes and spins in r²SCAN and HSE06, on an earlier build. HSE06 relaxed those starts. To find two states that a downhill path joins, one charge's structure is then given the other charge and relaxed. Each method relaxed both states at those spins, and followed each along the line through the minima, with closed shells kept unpolarised. Lower electronic states were searched for at both minima's structures, and not at the other points. The points take a looser SCF tolerance than the default, which moved a test's energy by under 0.2 meV. Where the carrier leaves its orbital on the defect, the difference of the two curves is extended as a straight line. Levels have Kumagai and Oba's correction (Phys. Rev. B 89, 195205), and count from that method's own band edges. The ions beyond the cell are added, as a second vibration that a point charge displaces, to the relaxation energies, Huang–Rhys factors, light, barriers and cross-sections. Cross-sections follow Alkauskas, Yan and Van de Walle (Phys. Rev. B 90, 075202), on each method's anharmonic curves. All take HSE06's electron–phonon coupling with the bands within 26 meV of the edge, uncorrected for the cell's charge, and a point charge's Sommerfeld factor at HSE06's harmonic mean mass. That analysis is by our own code. There is no spin–orbit coupling, dispersion term, vibrational entropy or narrowing of the gap by vibrations.", "lab_check": {"result": "This kind missed most of the marks that were set before it was compared with measurements. Only its levels passed. The figures are HSE06's, mostly for Si, Ge and GaN, and no gate oxide or silicon nitride was checked.", "levels": "Passed in HSE06 and DD-r²SCAN, and missed in the other two. 55 of 57 were found, and missed by 0.13 eV on average (10% of the gap), and by up to 0.67. DD-r²SCAN's missed by 0.13, HISS's by 0.18 and r²SCAN's by 0.28. Differences within a host missed by 0.14 eV, which is 90% of their mean size, though those over 0.2 eV had the right sign in 93% of pairs. The only three in oxides (Ga₂O₃ and ZnO) were all about 0.4 eV too shallow (34 to 71% of their depth). HSE06's gaps of GaN and AlN are 8% too narrow, and the other hybrids' 5 to 16% too wide. Oxides' gaps may be further off.", "relaxation_energies": "Missed. 20 were too large by 0.17 eV on average (53% of the measured mean), as an offset and not a factor, and the other hybrids' were larger still. In GaN about 0.07 eV of that comes from how the measured ones are defined. Changes within a host were good to 28%, and those over 0.1 eV had the right sign in 96% of pairs. Ten phonon energies were 37% too low, largely as they leave out the ions beyond the cell.", "light": "Missed. All 16 energies were too low, by 0.45 eV on average (17%; DD-r²SCAN's missed by 12% and HISS's by 11%) and by up to 1.3 in ZnO, though changes over 0.2 eV within a host all had the right sign. Ten widths in GaN were within 11% on average, but their order was unreliable.", "cross_sections": "Missed badly. 30 of 44 got a value. The 16 that release under three times their relaxation energy were off by a median factor of 10, and by up to 10⁵. The other 14 were off by a median factor of about 6,000, and by up to 10¹⁰ or more, nearly all too low, as were all 7 at attractive centres.", "barriers": "Missed. The cross-sections' own had a value for only 11, which missed by 0.02 eV on average, or as much as their size. Of the 16 classical barriers on the curves, 8 were under 0.1 eV, and the rest were 0.12 to 2.3 eV. So a high barrier or a small cross-section here doesn't show that the real capture is slow."}, "known_error": "A random sample, of 69 levels of 25 defects, was repeated in HSE06 in a cell about twice as large, at one k-point. In gaps over 2 eV the levels moved by 0.3% of the gap on average, the relaxation energies by 1.5% of their mean and the barriers by 5% of theirs. In narrower gaps those were 1.3%, 7% and 27%, the last mostly in a few cases. Cross-sections typically moved under twofold, but at worst by over 10⁵ (in Ge). By the later, fuller set of those repeats, about one in nine distances between the minima, and one in seven Huang–Rhys factors, moved by 10% or more. Searching 26 crossings in all coordinates changed their barriers by about 20% of their mean, and lowered 5 by over 0.1 eV. In a small cell, VASP's HSE06 repeated 172 sums of the two relaxation energies to 0.3% of their mean in the wider gaps, and to 0.5% in the narrower. In one more it ended in another electronic state, and was 55% higher. A barrier that rests on an extended curve is rough. Searching 61 defects again, with three times the random moves, found a lower state at 7 of their 183 stable charges (4%).", "definitions": "Q is the mass-weighted distance along the straight line from the higher charge's minimum (x = 0) to the lower's (x = 1). A charge's relaxation energy is its energy at the other's structure above its own minimum. Its phonon energy is from the cell's curvature along Q about that minimum, and its Huang–Rhys factor counts the phonons in its relaxation. A barrier on the curves is the least classical energy at which the two states meet, with the carrier at its band's edge. Tunnelling or a crossing off the line can make a real activation energy far lower, and a repulsive centre's field adds to it. Marcus's is (released − λ)²/4λ, for the mean relaxation energy λ, where the two are within twofold. A capture is inverted if it releases more than the final charge's relaxation energy. Light's energies are vertical ones, between the level and that band's edge. They're given where they lie in the gap and both charges keep the carrier on the defect, and don't show that it glows. A width is at half height, for a Gaussian. It takes one vibration along the line for all those in the cell, and so is narrower than they would give wherever soft and stiff ones both take part. A cross-section is for direct capture by many phonons alone, into one final structure, and is the coefficient over √(3kT/m), with the density-of-states mass. It leaves out capture through excited or hydrogen-like states, other vibrations, Auger capture and light, so a real one can be far larger. The carrier is taken to be in its band, though many oxides trap holes by themselves. A host's atom between the sites, with an empty site beside it, has sometimes just swung aside by about 1 Å, with its bonds whole. A small v is a vacancy.", "notes_with_values_in_HSE06_unless_they_name_another_method": ["In this host HSE06 traps a hole with no defect, about 0.24 eV from its band's edge. So a defect binds one only by as much as its level is deeper than that.", "Some of these results are doubtful; see the notes after them."], "band_gap_eV": {"HSE06": 4.21, "DD-r²SCAN": 5.54, "HISS": 5.39, "r²SCAN": 3.02}, "level_above_valence_band_eV": {"HSE06": 2.25, "DD-r²SCAN": 2.93, "HISS": 2.81, "r²SCAN": 1.5}, "distance_between_the_minima_u½Å": {"HSE06": 2.71, "DD-r²SCAN": 2.94, "HISS": 2.89, "r²SCAN": 2.84}, "longest_move_of_an_atom_Å": {"HSE06": 0.25, "DD-r²SCAN": 0.3, "HISS": 0.28, "r²SCAN": 0.29}, "part_of_each_relaxation_energy_from_ions_beyond_the_cell_eV": 0.3, "states": [{"charge": 1, "net_spin_μB": 1, "structure_in_HSE06": "One S lies between the sites, with 1 O at 1.58 Å and 2 Ga at 2.30 to 2.68 Å. Of the host's other atoms, these have drawn apart: Ga–O from 1.83 to 2.64 Å.", "relaxation_energy_eV": {"HSE06": 1.12, "DD-r²SCAN": 1.17, "HISS": 1.2, "r²SCAN": 1.02}, "phonon_energy_meV": {"HSE06": 30, "DD-r²SCAN": 28, "HISS": 29, "r²SCAN": 27}, "Huang_Rhys_factor": {"HSE06": 31.0, "DD-r²SCAN": 35.0, "HISS": 35.0, "r²SCAN": 31.0}}, {"charge": 0, "net_spin_μB": 0, "structure_in_HSE06": "One S lies between the sites, with 1 O at 1.64 Å and 3 Ga at 2.22 to 2.68 Å. Of the host's other atoms, these have drawn apart: Ga–O from 1.83 to 2.59 Å.", "relaxation_energy_eV": {"HSE06": 1.2, "DD-r²SCAN": 1.23, "HISS": 1.26, "r²SCAN": 1.13}, "phonon_energy_meV": {"HSE06": 34, "DD-r²SCAN": 33, "HISS": 33, "r²SCAN": 32}, "Huang_Rhys_factor": {"HSE06": 31.0, "DD-r²SCAN": 32.0, "HISS": 32.0, "r²SCAN": 30.0}}], "electron_capture": {"reaction": "S_O–O_i(+1) + e⁻ → S_O–O_i(0)", "centre": "attractive", "energy_released_eV": {"HSE06": 1.96, "DD-r²SCAN": 2.61, "HISS": 2.58, "r²SCAN": 1.52}, "barrier_on_the_curves_eV": {"r²SCAN": 0.03}, "Marcus's_barrier_eV": {"HSE06": 0.14, "DD-r²SCAN": 0.41, "HISS": 0.37, "r²SCAN": 0.05}, "emitted_light_eV": {"HSE06": 0.75, "DD-r²SCAN": 1.38, "HISS": 1.32, "r²SCAN": 0.39}, "its_width_at_0_K_eV": {"HSE06": 0.53, "DD-r²SCAN": 0.52, "HISS": 0.53}, "absorbed_light_that_frees_the_carrier_eV": {"HSE06": 3.07, "DD-r²SCAN": 3.78, "HISS": 3.78, "r²SCAN": 2.55}, "doubts_on_the_cross_section": "With the coupling at S_O–O_i(+1) instead, HSE06 gives 5.3e-17 cm². An attractive centre often captures much faster through its hydrogen-like states.", "direct_multiphonon_cross_section_at_300_K_cm²": {"HSE06": 1.8e-15, "DD-r²SCAN": 1.3e-18, "HISS": 3.7e-18, "r²SCAN": 1.8e-14}, "its_range_among_the_hybrids_in_decades": 3.1, "in_HSE06": {"coupling_eV_per_u½Å": 0.024, "coupling_taken_at": "S_O–O_i(0)", "Sommerfeld_factor_at_300_K": 7.7, "coefficient_at_300_K_cm³_per_s": 4.1e-08, "cross_section_cm²": {"150 K": 1.5e-15, "450 K": 2.4e-15}, "its_activation_energy_near_300_K_eV": 0.02}}, "hole_capture": {"reaction": "S_O–O_i(0) + h⁺ → S_O–O_i(+1)", "centre": "neutral", "energy_released_eV": {"HSE06": 2.25, "DD-r²SCAN": 2.93, "HISS": 2.81, "r²SCAN": 1.5}, "barrier_on_the_curves_eV": {"r²SCAN": 0.07}, "Marcus's_barrier_eV": {"HSE06": 0.26, "DD-r²SCAN": 0.62, "HISS": 0.51, "r²SCAN": 0.04}, "emitted_light_eV": {"HSE06": 1.13, "DD-r²SCAN": 1.76, "HISS": 1.62, "r²SCAN": 0.47}, "its_width_at_0_K_eV": {"HSE06": 0.51, "DD-r²SCAN": 0.52, "HISS": 0.52}, "absorbed_light_that_frees_the_carrier_eV": {"HSE06": 3.45, "DD-r²SCAN": 4.16, "HISS": 4.07, "r²SCAN": 2.63}, "doubts_on_the_cross_section": "With the coupling at S_O–O_i(0) instead, HSE06 gives 4.6e-19 cm².", "direct_multiphonon_cross_section_at_300_K_cm²": {"HSE06": 8.6e-18, "DD-r²SCAN": 7.9e-22, "HISS": 1.5e-20, "r²SCAN": 5.3e-15}, "its_range_among_the_hybrids_in_decades": 4.0, "in_HSE06": {"coupling_eV_per_u½Å": 0.027, "coupling_taken_at": "S_O–O_i(+1)", "Sommerfeld_factor_at_300_K": 1.0, "coefficient_at_300_K_cm³_per_s": 5.2e-11, "cross_section_cm²": {"150 K": 2.9e-18, "450 K": 2.8e-17}, "its_activation_energy_near_300_K_eV": 0.07}}, "agreement_between_methods": {"the_level_lies": {"in the gap's upper half": "HSE06, DD-r²SCAN and HISS", "in the gap's lower half": "r²SCAN"}, "the_lower_barrier_on_the_curves_is": {"the electron's": "HSE06, DD-r²SCAN and HISS", "neither, within 0.05 eV or both too high": "r²SCAN"}, "the_electron's_capture_is": {"inverted": "HSE06, DD-r²SCAN, HISS and r²SCAN"}, "the_hole's_capture_is": {"inverted": "HSE06, DD-r²SCAN, HISS and r²SCAN"}, "range_of_λ_among_the_hybrids_as_percent_of_its_mean": 6}, "atoms_in_HSE06": {"orbital_that_takes_the_carrier": "By Löwdin's projections at x = 0.5 and one k-point, which can make like atoms differ, it has 58% on S1 (mostly p), 10% on O1 (mostly p), 9% on O3 (mostly p) and 8% on O2 (mostly p), and 1% on the half of the atoms that is furthest from the defect.", "bonds_and_near_distances_that_change_most_Å_from_+1_to_0": ["Ga2–S1 2.677 → 2.469", "Ga4–S1 2.826 → 2.683", "Ga1–S1 2.304 → 2.218", "Ga3–S1 2.797 → 2.871", "S1–O1 1.575 → 1.645", "Ga5–O1 1.963 → 1.895"], "columns": "atom | place at x = 0, in Å from the defect's middle | move to x = 1, in Å | moments at x = 0 and 1, in μB | Bader charges likewise", "nearest_atoms": ["S1 | 0.00 0.00 0.00 | 0.01 0.25 0.03 | 0.54 0.00 | 0.55 0.01", "O1 | -1.33 -0.14 0.83 | 0.01 0.01 0.07 | 0.13 0.00 | -1.32 -1.31", "Ga1 | -1.42 -0.10 -1.81 | 0.07 0.02 0.12 | 0.01 0.00 | 1.90 1.88", "O2 | 1.71 1.38 -0.76 | 0.16 -0.01 -0.06 | 0.09 0.00 | -1.28 -1.32", "O3 | 1.68 -1.63 -0.76 | 0.09 -0.06 -0.04 | 0.10 0.00 | -1.29 -1.34", "Ga2 | 2.00 1.39 1.10 | -0.06 -0.02 -0.02 | 0.01 0.00 | 1.97 1.97", "Ga3 | 1.99 -1.63 1.09 | -0.05 0.01 -0.05 | 0.01 0.00 | 1.97 1.97", "Ga4 | -1.38 1.51 1.96 | 0.00 0.00 -0.01 | 0.01 0.00 | 2.05 2.05", "Ga5 | -1.35 -1.76 1.94 | 0.03 0.02 -0.05 | 0.01 0.00 | 2.05 2.05"]}, "curves_in_HSE06": {"columns": "x | Q in u½Å | the cell's energy in eV above its own minimum, of S_O–O_i(+1) | of S_O–O_i(0). Brackets mark a point that the curve leaves out, as one charge's electrons are changing their state there or before it, and a dash one that wasn't obtained.", "points": ["-1.93 | -5.23 | 2.620 | –", "-1.41 | -3.81 | 1.397 | (4.049)", "-0.90 | -2.43 | 0.585 | 2.839", "-0.42 | -1.13 | 0.132 | 1.721", "0.00 | 0.00 | 0.000 | 0.908", "0.25 | 0.68 | 0.050 | 0.526", "0.50 | 1.35 | 0.201 | 0.240", "0.75 | 2.03 | 0.458 | 0.061", "1.00 | 2.71 | 0.819 | 0.000", "1.38 | 3.73 | 1.562 | 0.147", "1.77 | 4.78 | 2.535 | 0.604", "2.16 | 5.85 | (3.667) | 1.400", "2.58 | 6.98 | – | 2.595"]}, "host_crystal": {"primitive_cell_Å": ["0.0000 3.0398 0.0000", "-1.3888 0.0000 5.6410", "6.1283 -1.5199 0.0022"], "supercell_matrix": [[-2, -2, -1], [-4, 1, 0], [1, -1, -2]], "nearest_image_Å": 12.6, "means_over_directions_in_r²SCAN": {"optical_permittivity": 3.78, "static_permittivity": 11.0, "mean_longitudinal_optical_phonon_meV": 80}, "masses_of_one_band_and_valley_in_HSE06": {"electron": {"density_of_states": 0.27, "harmonic_mean": 0.27}, "hole": {"density_of_states": 3.7, "harmonic_mean": 3.6}}}, "notes_on_the_results": {"notes_with_values_in_HSE06_unless_they_name_another_method": ["In S_O–O_i(+1), S has left its site.", "S_O–O_i(+1) is never the lowest charge if another defect of the same atoms counts at +2 (a negative U), by at least 0.28 eV: +2 and 0 are equal at 2.23 eV from the valence band's edge.", "This S_O–O_i(0) lies 0.30 eV above the lowest that was found at that charge, and so is metastable. The level between the two charges' lowest states is at 1.95 eV from the valence band's edge.", "In S_O–O_i(0), S has left its site."]}, "run_times": ["HSE06 relaxation and search for lower electronic states in our DFT code, 4 runs (171 atoms): 20 to 48 s each on one H100.", "HSE06 in our DFT code: both charges' relaxations, the points of both curves, and the searches for lower electronic states (171 atoms): 195 s on one H100.", "HSE06 relaxation of the perfect supercell, and band edges in the primitive cell, in our DFT code (170 atoms): 19 s on one H200.", "HSE06 electron–phonon couplings with the band edges in our DFT code (171 atoms): 199 s on one H100.", "DD-r²SCAN in our DFT code: both charges' relaxations, the points of both curves, and the searches for lower electronic states (171 atoms): 263 s on one H100.", "DD-r²SCAN relaxation of the perfect supercell, and band edges in the primitive cell, in our DFT code (170 atoms): 17 s on one H200.", "HISS in our DFT code: both charges' relaxations, the points of both curves, and the searches for lower electronic states (171 atoms): 281 s on one H100.", "HISS relaxation of the perfect supercell, and band edges in the primitive cell, in our DFT code (170 atoms): 51 s on one H200.", "r²SCAN in our DFT code: both charges' relaxations, the points of both curves, and the searches for lower electronic states (171 atoms): 783 s on 32 vCPUs (Intel Xeon 6975P-C).", "r²SCAN relaxation of the perfect supercell, and band edges in the primitive cell, in our DFT code (170 atoms): 20 s on 32 vCPUs (AMD EPYC)."]}